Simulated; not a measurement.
{"formula": "Ni2PdF6", "space_group": "P4_2/mnm", "property": "effective masses", "method": {"name": "r²SCAN+U without spin–orbit coupling or phonons, as the bare bands' conductivity masses, averaged over each edge's carriers at 300 K", "program": "The DFT code and BoltzTraP2 26.3.1"}, "notes": ["A carrier's mass is the harmonic mean over directions.", "The distance to the next band is the least at one k-point, among the states within 0.1 eV of the edge.", "The moments are held in their order, which a real crystal may have lost at 300 K. Another order, even of nearly the same energy, can halve or double a heavy mass.", "Values are capped at 50 mₑ. A heavier mass is only rough, and the interpolation's noise can make it far too light.", "These masses can depend strongly on the U, and with the same U two codes differed by a quarter in one of our tests. Real carriers in such a crystal may hop as small polarons, which are left out.", "The remaining notes are on the crystal's structure and ground state.", "r²SCAN+U can choose the wrong magnetic order, or give one to a crystal that really has none."], "caution": "Some of these results are doubtful; see the notes after them.", "structure": {"cell": {"a": 4.788, "c": 9.483}, "sites": [["Ni", "4e", 0, 0, 0.3327], ["Pd", "2a", 0, 0, 0], ["F", "4f", 0.3166, 0.3166, 0], ["F", "8j", 0.296, 0.296, 0.3226]], "relaxed_in": "r²SCAN+U (U = 2.4 eV on Ni)", "starting_structure": "a calculated one from the Alexandria database"}, "values": {"electron_mass_mₑ": 3.7, "electron_masses_by_direction_mₑ": {"in the ab plane": 2.5, "along c": "over 50"}, "electron_density_of_states_mass_mₑ": 5.3, "effective_density_of_conduction_states_at_300_K_per_cm3": 3.1e+20, "conduction_bottom_at": "M", "distance_to_the_next_conduction_band_of_its_spin_eV": 0.01, "hole_mass_mₑ": 3.8, "hole_masses_by_direction_mₑ": {"in the ab plane": 2.6, "along c": "over 50"}, "hole_density_of_states_mass_mₑ": 8.1, "effective_density_of_valence_states_at_300_K_per_cm3": 5.8e+20, "valence_top_at": "R", "distance_to_the_next_valence_band_of_its_spin_eV": 0.04}, "ground_state": {"method": "r²SCAN+U", "program": "dft", "energy_above_hull_meV_per_atom": 16, "magnetic_order": "antiferromagnetic"}, "notes_on_the_results": {"notes": ["Electrons, whose edge lies at M: 2.49 mₑ in the ab plane and 140 along c, with a harmonic mean of 3.70. Their density-of-states mass, with all bands and valleys, is 5.30 mₑ. At the edge's own wavevector, the next band of its spin lies 0.14 eV higher. Among the states within 0.1 eV of the edge, that vertical distance falls to about 0.01 eV.", "Holes, whose edge lies at R: 2.57 mₑ in the ab plane and 510 along c, with a harmonic mean of 3.84. Their density-of-states mass, with all bands and valleys, is 8.08 mₑ. At the edge's own wavevector, the next band of its spin lies 0.42 eV lower. Among the states within 0.1 eV of the edge, that vertical distance falls to about 0.04 eV.", "The gap of these bands, 2.16 eV, is well under HSE06's, 3.88, but HSE06 can overstate the gaps of such compounds, so either may be the nearer.", "The remaining notes are on the crystal's structure and ground state.", "The crystal has moments on Pd, which has no U, and in our tests on such compounds the gap in r²SCAN+U was typically a third of HSE06's."], "on_the_method": {"known_error": "We have no test on magnets or on bands as narrow as its electrons' and holes', whose masses depend strongly on the functional and the U, and whose real carriers often hop as small polarons."}}, "run_times": {"this_property": ["r²SCAN+U single point with band energies, 5 runs (18 atoms, 192 k-points, spin-polarised): from 16 s (bands at 50 k-points) to 54 s (bands at 320 k-points) on 16 vCPUs (AMD EPYC), summing to 2.9 min.", "BoltzTraP2, band interpolation and Boltzmann transport (18 atoms, 12 bands, 548 irreducible k-points): 9 s on 4 vCPUs (Intel Xeon).", "Together these used 47 vCPU-minutes."]}}